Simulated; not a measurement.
{"formula": "GaTeCl", "space_group": "Pnnm", "property": "point defect", "of": {"defect": "Si on Ga's site"}, "method": {"name": "HSE06 supercell at one k-point, with the atoms held where r²SCAN+rVV10 left them after a search in PBEsol, and corrected for its size", "program": "VASP 6.6.1, with our DFT code for the band gap and the permittivities, and pydefect 0.10.1 for the correction"}, "notes": ["Charges from +1 to −1 were calculated, in a supercell of 48 atoms whose images lie 10.0 Å apart. There, at one mean-value k-point, away from Γ, VASP relaxed twelve defect structures with PBEsol, and then, with r²SCAN+rVV10, the best at each charge that the defect held. A relaxation stops, often at its first step in the second functional, once it is predicted to gain under 4 meV more in the first or 8 meV in the second, and that gain is counted. One that runs out of steps may have up to 50 meV left. The size correction (after Kumagai and Oba) uses a static permittivity of 5.5 to 11.6 by axis.", "Only the nearest neighbours are listed, so longer bonds may be left out.", "The remaining notes are on the crystal's structure and ground state.", "The gap in r²SCAN+rVV10 is typically 20 to 30% too narrow, by our tests.", "With spin–orbit coupling a gap in r²SCAN+rVV10 is usually too narrow, so it needn't be nearer the real one than the gap without."], "caution": "Some of these results are doubtful; see the notes after them.", "values": {"host_band_gap_eV": 3.03, "stable_charges": [1, 0, -1], "transition_levels": [{"charges": "+1/0", "above_valence_band_eV": 2.2, "below_conduction_band_eV": 0.83}, {"charges": "0/-1", "above_valence_band_eV": 2.41, "below_conduction_band_eV": 0.62}]}, "structure": {"cell": {"a": 5.847, "b": 14.401, "c": 4.086}, "sites": [["Ga", "4g", 0.0168, 0.1875, 0], ["Te", "4g", 0.2417, 0.3455, 0], ["Cl", "4g", 0.2622, 0.0727, 0]], "relaxed_in": "r²SCAN+rVV10", "starting_structure": "a measured one from the Crystallography Open Database"}, "ground_state": {"method": "r²SCAN+rVV10", "program": "our DFT code", "energy_above_hull_meV_per_atom": 0, "magnetic_order": "none"}, "notes_on_the_results": {"notes": ["VASP then ran HSE06 on three of the defect's structures and on the perfect cell, with the atoms held. Those are the states that were stable in r²SCAN or might become so, and the hybrid hasn't tested any other charge. The valence-band top is the perfect cell's highest level, moved by r²SCAN's step from its k-point to the true top, and the gap of 3.0 eV is HSE06's by our DFT code. These values leave out spin–orbit coupling, which narrows the ground state's gap by 0.16 eV.", "As the Fermi level rises through the gap, the defect's charge goes from +1 to 0, then −1. (+1/0) lies 2.20 eV above the valence-band top and 0.83 eV below the conduction-band bottom. (0/−1) lies 2.41 eV above the valence-band top and 0.62 eV below the conduction-band bottom.", "Counting from the valence-band top, the study from r²SCAN+rVV10's energies, in the same gap, has (+1/0) at 2.02 eV; (0/−1) at 2.33 eV.", "At a charge of +1, it has 1 Cl at 2.04 Å and 3 Te at 2.57 Å, where Ga had 1 Cl at 2.19 Å and 3 Te at 2.64 Å. At a charge of 0, with one unpaired electron and 92% of the atoms' spin on three Te and one Si, it has 1 Cl at 2.08 Å and 3 Te at 2.67 to 2.78 Å, where Ga had 1 Cl at 2.19 Å and 3 Te at 2.64 Å, and lies 0.4 Å off the site. At a charge of −1, it has 1 Cl at 2.12 Å and 2 Te at 2.72 to 2.74 Å, where Ga had 1 Cl at 2.19 Å and 3 Te at 2.64 Å (of which 1 Te is now 4.15 Å away), and lies 1.7 Å off the site.", "The charge 0 is stable by only 0.10 eV, which is within this method's error, so it may not be stable at all. HSE06 often makes so wide a gap too narrow, by a few tenths of an eV or, in the widest, by over 2 eV, so levels may lie further from one edge or both than is given, and one just inside the true gap may be missed.", "The remaining notes are on the crystal's structure and ground state.", "Learned potentials relaxed some other structures of this formula and put them higher, and DFT didn't calculate them, so one may still be lower."], "on_the_method": {"known_error": "Twenty donors' levels were 0.13 eV from measured ones on average, but the eight deeper than 0.1 eV were 0.3 off and the worst 1.2."}}, "run_times": {"this_property": ["Our DFT code, r²SCAN single point, 2 runs (12 atoms): 10 s (24 k-points) and 18 s (112 k-points) on 4 vCPUs (AMD EPYC).", "Our DFT code, r²SCAN single point with band energies (12 atoms, 24 k-points, bands at 58 k-points): 9 s on 16 vCPUs (AMD EPYC).", "Our DFT code, r²SCAN single point with band energies, 2 runs (12 atoms, 24 k-points): 8 s (bands at 7 k-points) and 17 s (bands at 27 k-points) on 4 vCPUs (AMD EPYC).", "Our DFT code, HSE06 single point with band energies (12 atoms, 24 k-points, bands at 2 k-points): 72 s on 16 vCPUs (AMD EPYC).", "Our DFT code, r²SCAN single point with band energies (12 atoms, 64 k-points, bands at 4 k-points): 17 s on 4 vCPUs (Intel Xeon).", "Our DFT code, r²SCAN DFPT Γ-point phonons, permittivity and Born charges with their ground state (12 atoms, 48 k-points, 210-point k-mesh for the density and further k-points of its own for the field's response): 1.7 min on 16 vCPUs (AMD EPYC).", "pydefect, finite-size charge corrections, 13 runs: 2 to 3 s each on 4 vCPUs (AMD EPYC), summing to 29 s.", "Its runs, timed or not, include those on the perfect crystal, and the semilocal search for the defect's structures."]}}